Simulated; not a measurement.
{"formula": "Pb3O4", "space_group": "P4_2/mbc", "property": "relaxed structure and ground state", "method": {"name": "vdW-DF2", "program": "VASP 6.6.1", "in_general": "The crystal is relaxed with density functional theory in VASP, a plane-wave PAW code, using vdW-DF2, a nonlocal van der Waals functional, with spin. DFT starts from a learned potential's guess (PET-MAD or PET-OMat) where that lies near the starting structure, and from the starting structure too where the guess goes far. A few collinear magnetic orders are tried wherever a moment survives, and the relaxation keeps the starting symmetry unless such an order lowers it. All this is at 0 K, for perfectly ordered crystals, without zero-point energy, spin–orbit coupling or a Hubbard U. VASP gives the energies, forces and stresses, and our own optimiser moves the atoms and the cell, with the stress corrected for the finite cutoff.", "caveats": ["Spin–orbit coupling, which is left out, may narrow or close this gap. In our tests on 186 insulators with lead, pooled over methods from PBE and r²SCAN to hybrids and G₀W₀, it took 0.3 eV off the gap in the median, and up to 1.4."]}, "values": {"volume_Å3_per_atom": 20.96, "density_g_per_cm3": 7.76, "formation_energy_eV_per_atom": -1.231, "band_gap_eV": 0.94, "least_direct_gap_eV": 0.99, "magnetic_order": "none"}, "structure": {"cell": {"a": 9.192, "c": 6.945}, "sites": [["Pb", "4d", 0, 0.5, 0.25], ["Pb", "8h", 0.1468, 0.1656, 0], ["O", "8g", 0.3281, 0.8281, 0.25], ["O", "8h", 0.0944, 0.6344, 0]], "relaxed_in": "vdW-DF2", "starting_structure": "a measured one from the Crystallography Open Database", "before_relaxation": {"space_group": "P4_2/mbc", "cell": {"a": 8.811, "c": 6.563}, "sites": [["Pb", "4d", 0, 0.5, 0.25], ["Pb", "8h", 0.14, 0.163, 0], ["O", "8g", 0.329, 0.829, 0.25], ["O", "8h", 0.096, 0.637, 0]]}}, "measured": ["Measured at 293 K: a = 8.811 Å and c = 6.563 Å (Gavarri and Weigel, Journal of Solid State Chemistry, 1975; COD 9012124). The relaxed volume is 15.2% larger. In the measured cell, the relaxed fractional coordinates put every atom within 0.07 Å of its measured place."], "notes_on_the_results": {"notes": ["Relaxed Pb₃O₄: space group P4_2/mbc, 28 atoms in the primitive cell, 20.96 Å³ per atom, 7.76 g/cm³", "Neighbours: Pb1 has 6 O (2 at 2.23 and 4 at 2.30 Å) [PbO₆ octahedron, angles 82 to 99°]. Pb2 has 4 O (2 at 2.30, 1 at 2.40 and 1 at 2.88 Å) [PbO₃ trigonal pyramid]. O1 has 3 Pb (1 at 2.23 and 2 at 2.30 Å). O2 has 4 Pb (2 at 2.30, 1 at 2.40 and 1 at 2.88 Å). The shortest Pb–Pb distance is 3.47 Å.", "Formation energy: −1.231 eV per atom, from fcc Pb (space group Fm-3m) and O₂ molecules.", "Magnetism: no moments survive from a start with parallel spins.", "Band gap (vdW-DF2): 0.94 eV, indirect, from M to Γ. The least direct gap is 0.99 eV, at Γ. Spin–orbit coupling, which is left out, may narrow or close this gap. In our tests on 186 insulators with lead, pooled over methods from PBE and r²SCAN to hybrids and G₀W₀, it took 0.3 eV off the gap in the median, and up to 1.4."]}, "run_times": {"this_calculation": ["VASP, vdW-DF2 single point, 2 runs (28 atoms): 1.8 min (8 k-points, spin-polarised, light settings) and 2.7 min (54 k-points) on 32 vCPUs (AMD EPYC).", "The learned potential PET-OMat, finite-difference Hessian to precondition DFT's relaxation, 2 runs (28 atoms): 10 to 11 s each on 4 vCPUs (AMD EPYC).", "VASP, vdW-DF2 relaxation, 2 runs (28 atoms, 3 steps): 4.1 min (8 k-points) and 5.9 min (16 k-points) on 32 vCPUs (Intel Xeon).", "VASP, vdW-DF2 single point with band energies (28 atoms, 54 k-points, bands at 50 k-points): 8.5 min on 32 vCPUs (AMD EPYC).", "Together these used 12 vCPU-hours."]}}